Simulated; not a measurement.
{"formula": "Sr2TiO4", "space_group": "I4/mmm", "property": "barrier to an ion's migration", "of": {"ion": "Sr", "charge": 2, "mechanism": "vacancy", "path": "the easiest"}, "method": {"name": "HSE06 in a supercell, on paths from nudged elastic bands in the learned potential PET-MAD", "program": "The DFT code, with UPET 0.3.1 and ASE 3.30 for the paths", "known_error": "In our tests on 21 barriers of charged defects in insulators, nearly all of them vacancies, HSE06 missed the measured one by 0.16 eV on average and was too low in 17, where r²SCAN missed by 0.13 eV."}, "notes": ["The barrier is the least energy, above the lowest form of one isolated vacancy, at which the hops that were found join into an endless path. The energy to make the vacancy, its binding to other defects, and zero-point motion are left out.", "The supercell has 63 atoms and repeats every 10.4 Å, with the crystal's lattice held. The vacancy is made by removing Sr²⁺, against a uniform background charge, so no polaron goes with it. The lattice is r²SCAN's, and HSE06's own could give another barrier. The potential has no notion of charge, so its own energies may be those of another charge.", "The potential's own values and the size corrections come from structures that the learned potential PET-MAD relaxed and DFT didn't. The potential was trained on r²SCAN, and has no notion of charge.", "Each energy has its own size correction, for the strain between the defect and its periodic copies, which the potential finds in a cell of 252 atoms. By a sum over point charges, the charge's interaction with its copies makes the barrier too high by about 0.9 eV divided by the static permittivity, which wasn't calculated.", "HSE06 samples the supercell's whole zone with one special k-point.", "The limiting hop is that of DFT's path, and needn't be the one that sets the potential's own barrier.", "Fixed settings of the search for hops, unless a run says otherwise: BFGS relaxes the defect's forms to 0.015 eV/Å or for 150 steps, whichever comes first. A band starts with 5 to 9 images between its ends, and has springs of 1 eV/Å² and the improved tangent. FIRE moves it to 0.3 eV/Å or for 25 steps, and then, with its top image climbing and looser limits for the others, to 0.04 eV/Å or for 80 steps. A band that passes a resting place is split there. A top image that hasn't settled is then moved on its own, by BFGS. A hop is given up if its ends relax to other places, if over 0.12 eV/Å is left on its top image, or if an atom jumps over 2.2 Å between images. In a larger cell BFGS relaxes each form and saddle to 0.01 eV/Å or for 110 steps, with a saddle kept from moving along its band. Any band still running 120 minutes into the search is stopped, and so is any relaxation at 180 minutes.", "Fixed settings of DFT's correction of a hop: it takes up to 10 quasi-Newton steps, which start from the potential's force constants and move no atom over 0.2 Å. They end once the next is predicted to change the energy by under 0.02 eV, or 0.06 after the last that is allowed, and that change is added. A saddle whose first forces reach 0.15 eV/Å (rms) is also tested by a step off it, if any step is left. HSE06 takes its own such steps after the semilocal functional's, from that one's geometry and force constants wherever it has settled the cell.", "The remaining notes are on the crystal's structure and ground state.", "The gap in r²SCAN is typically 20 to 30% too narrow, by our tests."], "caution": "Some of these results are doubtful; see the notes after them.", "values": {"barrier_eV": 1.73, "path_crosses_the_crystal": "in the ab plane", "hops_calculated_in_DFT": [{"between": "two Sr sites", "length_Å": 3.89, "direction": "along a", "saddle_above_the_lowest_form_eV": 1.73}, {"between": "two Sr sites", "length_Å": 3.81, "saddle_above_the_lowest_form_eV": 1.76}], "neighbours_of_the_moving_ion": {"at_the_limiting_saddle": "5 O at 2.34 to 2.54 Å and 2 Ti at 3.20 Å", "nearest_other_atom_there": "Sr at 3.06 Å", "nearest_O_there_had_they_not_moved": "2.01 to 2.66 Å", "nearest_O_when_it_is_on_its_lattice_site": "9 at 2.48 to 2.75 Å"}, "size_correction_in_the_barrier_eV": 0.21, "by_the_learned_potential_alone": {"barrier_eV": 1.82, "energies_along_the_limiting_hop_without_size_correction_eV": [0.0, 0.35, 1.11, 1.55, 1.64, 1.55, 1.09, 0.35, 0.0], "limiting_hop_bows_by_Å": 0.7}}, "structure": {"cell": {"a": 3.889, "c": 12.584}, "sites": [["Sr", "4e", 0, 0, 0.3547], ["Ti", "2a", 0, 0, 0], ["O", "4c", 0, 0.5, 0], ["O", "4e", 0, 0, 0.1579]], "relaxed_in": "r²SCAN", "starting_structure": "a measured one from the Crystallography Open Database"}, "ground_state": {"method": "r²SCAN", "program": "dft", "energy_above_hull_meV_per_atom": 0, "magnetic_order": "none"}, "notes_on_the_results": {"notes": ["For comparison, r²SCAN by the DFT code puts the limiting saddle 1.81 eV above the same form of the vacancy, with the same correction for the cell's size, where HSE06 has 1.73. The semilocal functional's forces were already small for the vacancy, which it left as the potential had relaxed it.", "On the vacancy as the potential had relaxed it, HSE06 found forces of 0.11 eV/Å (rms), and took 1 step, which moved atoms by up to 0.03 Å. On the saddle as r²SCAN had relaxed it, HSE06 found forces of 0.13 eV/Å (rms), and took 1 step, which moved atoms by up to 0.02 Å.", "HSE06's barrier was sought only for the easiest path. In the semilocal functional, the easiest path takes 1.81 eV, and joining hops into one network in all three directions takes 4.40 eV, by a calculation that rests partly on structures which only the potential relaxed.", "In the supercell the potential has 1.79 eV for the saddle that limits its own easiest path, and on the same structures, with no atom moved, a second potential, PET-OMat, has 1.71 eV.", "The search follows a limited number of forms and hops, and can miss a lower path. Of 5 candidate hops, 3 were followed to a saddle.", "The remaining notes are on the crystal's structure and ground state.", "Learned potentials relaxed some other structures of this formula and put them higher, and DFT didn't calculate them, so one may still be lower."]}, "run_times": {"this_property": ["HSE06 single point, 7 runs: from 7 s (7 atoms, 75 k-points) to 36 s (62 atoms, 1 k-point, charged cell) on 16 vCPUs (AMD EPYC), summing to 3.5 min.", "r²SCAN single point, 6 runs: from 4 s (7 atoms, 75 k-points) to 24 s (62 atoms, 1 k-point, charged cell) on 4 vCPUs (AMD EPYC), summing to 1.7 min.", "The learned potential PET-MAD, relaxations and nudged elastic bands for a vacancy's hops (62 atoms, at least 3 paths, minima and saddles relaxed again with 251 atoms): 2.0 min on 16 vCPUs (Intel Xeon).", "The learned potential PET-MAD, finite-difference Hessian to precondition DFT's steps, 3 runs (62 atoms): 53 to 65 s each on 4 vCPUs (AMD EPYC), summing to 3.0 min.", "Together these used 1.8 vCPU-hours."]}}